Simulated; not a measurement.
{"formula": "ZnC4N6", "space_group": "Pnma", "property": "vacancy", "of": {"defect": "C vacancy", "site": ["C", "4c", 0.0641, 0.25, 0.478], "charge": 0}, "method": {"name": "r²SCAN+rVV10 supercell, relaxed in a fixed cell", "program": "dft", "known_error": "In 25 pure metals the vacancy's energy was 0.3 eV from the measured one on average and up to 1.1 eV off, and five vacancies other than O's in compounds with a gap were 0.2 to 1.1 eV too low; no alloy or metallic compound was checked, and of magnetic compounds only two oxides, whose O vacancies were 0.3 and 0.9 eV too high."}, "notes": ["It is in a supercell of 88 atoms that repeats every 10.8 Å.", "Only the neutral defect was calculated, though in a crystal with a gap a charged one may cost less.", "An element's sites are numbered in the order in which the structure lists them.", "The remaining notes are on the crystal's structure and ground state.", "The gap in r²SCAN+rVV10 is typically 20 to 30% too narrow, by our tests."], "caution": "Some of these results are doubtful; see the notes after them.", "structure": {"cell": {"a": 7.66, "b": 7.6, "c": 11.33}, "sites": [["Zn", "4c", 0.2162, 0.25, 0.1558], ["C", "4c", 0.0641, 0.25, 0.478], ["C", "4c", 0.3625, 0.25, 0.4724], ["C", "8d", 0.2259, 0.1007, 0.7755], ["N", "4c", 0.004, 0.25, 0.0649], ["N", "4c", 0.1613, 0.25, 0.8039], ["N", "4c", 0.2154, 0.25, 0.5259], ["N", "4c", 0.4187, 0.25, 0.0525], ["N", "8d", 0.226, 0.0425, 0.2569]], "relaxed_in": "r²SCAN+rVV10", "starting_structure": "a measured one from the Crystallography Open Database"}, "values": {"formation_energy_with_its_atom_put_in_its_element_eV": 0.59, "element_as": "graphite (space group P6_3/mmc)", "change_of_net_moment_muB": 0.0}, "ground_state": {"method": "r²SCAN+rVV10", "program": "dft", "energy_above_hull_meV_per_atom": 293, "magnetic_order": "none"}, "notes_on_the_results": {"notes": ["Of the sites that DFT relaxed, the cheapest is C1. With no atom moved, it would take 8.98 eV in a run without spin, and perhaps far less with spin.", "Relaxing moves the nearest atoms: 2 N by between 0.53 Å inwards and 0.04 Å outwards. That counts only the distance from the site, and the whole move is up to 1.69 Å. The distances that shorten by 0.4 Å or more, to under 3.6 Å, are 1 N–N from 2.44 to 1.09 Å, 1 N–Zn from 4.34 to 3.36 Å, 1 C–Zn from 4.37 to 3.60 Å, 1 N–Zn from 4.01 to 3.54 Å, 1 C–C from 3.77 to 3.20 Å, 1 C–N from 4.52 to 3.24 Å and 9 more, which may include new bonds. One further C atom moves by 0.9 Å.", "The crystal's gap in r²SCAN+rVV10 is 5.13 eV, and the vacancy leaves 4.0 empty states in it, about 4.3 eV above the valence band. Its filled levels lie up to about 0.1 eV above the valence band.", "A learned potential (PET-OMat) gave DFT its first guesses. It also pushed the atoms around this vacancy to look for other minima, and the lowest that it reached in that way led DFT to the form that counts. Such a search can miss a still lower one. Three further starting structures for DFT had a new bond between two of the vacancy's anions. Those gave no clearly lower form. Also relaxed: C2 from a pushed guess, 0.01 eV higher (its largest move is N's 1.86 Å and its shortest new contact is N–N at 1.09 Å); C3 from a pushed guess, 0.01 eV higher (its largest move is N's 1.75 Å and its shortest new contact is N–N at 1.09 Å); C1 from the undistorted crystal, 0.04 eV higher (its largest move is N's 1.87 Å and its shortest new contact is N–N at 1.09 Å); C2 from the undistorted crystal, 0.04 eV higher.", "The crystal lies above a mixture that has elemental C, so C's chemical potential in it may be above the element's, which would raise the energy by as much."]}, "run_times": {"this_property": ["The learned potential PET-OMat, relaxations of a supercell with a vacancy (87 atoms, 3 defect positions): 6.8 min on 16 vCPUs (AMD EPYC).", "r²SCAN+rVV10 relaxation in a fixed cell, 10 runs (4 k-points): from 40 s (88 atoms, 9 steps) to 1.7 min (87 atoms, 28 steps) on 16 vCPUs (AMD EPYC), summing to 11 min.", "r²SCAN+rVV10 single point, 28 runs: from 14 s (44 atoms, 32 k-points) to 44 s (88 atoms, 16 k-points) on 16 vCPUs, summing to 12 min.", "r²SCAN+rVV10 single point (44 atoms, 8 k-points): 18 s on 4 vCPUs (AMD EPYC).", "Together these used 7.9 vCPU-hours.", "Its runs, timed or not, include those on the perfect crystal, but not any shared ones behind its element's energy."]}}